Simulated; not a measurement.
{"material": "amorphous Si₈₇Ge₇Al₆ oxide", "family": "silicate glasses and oxynitrides", "design": {"base": "Si", "second": "Al", "second_percent": 6, "third": "Ge", "third_percent": 7, "fourth": null, "fourth_percent": 0, "nitrogen": 0}, "nominal_atomic_percent": {"Al": 2.02, "Ge": 2.36, "O": 66.33, "Si": 29.29}, "method": "One cell of this glass, which learned potentials quenched from the melt and DFT then relaxed. One cell's values scatter about the glass's. Springs kept the hot anions from pairing. So fast a quench leaves more disorder than a real glass has, and the composition may really crystallise or unmix. VASP then calculated the cells in r²SCAN+rVV10 at one k-point, without spin. A cell counts as relaxed if no force is over 0.15 eV/Å. A learned potential proposes how the ions follow a strain or a field, and directions in which it slides are pinned. That can leave one cell's modulus a fifth too high. The moduli are Voigt's averages, an upper bound. Neighbours are counted within 1.32 times the cation's usual distance to its three nearest anions, and their means are over the cations. The mean bond length averages each kind of bond's median. The formation energy is from the elements' crystals and molecules, whose runs had their own cutoff and k-meshes, with no correction. The electrons' responses are plain r²SCAN's. The spectrum is of independent electrons on a finer mesh, with the empty bands raised by HSE06's shift. Tauc's line is fitted where α is 30,000 to 200,000 per cm, and no gap is given where it ends well below the cells' lowest transitions. The index is at 633 nm, from ε∞ in a finite field, with that spectrum's dispersion.", "check_against_measurements": {"summary": "Against measurements on dense films and bulk glasses of oxides and oxynitrides, this method's mean error, and its root-mean-square error in a change, were: density 1% low and 5% (45 cases); Young's modulus 18% low and 21% (29 cases); index 1% high and 3% (34 cases); dielectric constant κ 3% low and 37% (76 cases); Tauc gap 13% low and 23% (31 cases, and 1 with no value). Over amorphous materials of all sorts, they were 1% high and 2% for 50 bond lengths, and 1% high and 13% for 53 coordination numbers. No formation energy or thermal conductivity was compared.", "properties": {"density": {"bar": "met", "least_change_taken_as_resolved": "12%"}, "Young's modulus": {"bar": "missed, with an error in a change of 21% (23% among films), against a bar of 11% and 64% for predicting no change", "least_change_taken_as_resolved": "26%"}, "refractive index": {"bar": "missed, with an error in a change of 4.1% among films, against a bar of 3.5% and 19% for predicting no change", "least_change_taken_as_resolved": "7%"}, "dielectric constant κ": {"bar": "missed, with an error in a change of 37% (45% among films), against a bar of 15% and 90% for predicting no change", "least_change_taken_as_resolved": "45%"}, "Tauc gap": {"bar": "missed, with an error in a change of 23%, against a bar of 9% and 39% for predicting no change", "least_change_taken_as_resolved": "26%"}, "mean bond length": {"bar": "missed, with an error in a change of 2.7% among films, against a bar of 2% and 22% for predicting no change", "least_change_taken_as_resolved": "4%"}, "mean coordination number": {"bar": "missed, with an error in a change of 13% (15% among films), against a bar of 10% and 69% for predicting no change", "least_change_taken_as_resolved": "17%"}}}, "atoms_in_the_cell": {"Al": 2, "Ge": 2, "O": 65, "Si": 29}, "density_g_per_cm3": 2.458, "youngs_modulus_gpa": 67.711, "mean_coordination": 3.97, "mean_bond_length_angstrom": 1.636, "formation_energy_ev_per_atom": -2.874, "bulk_modulus_gpa": 36.613, "shear_modulus_gpa": 28.408, "failures": [], "structure_from_the_learned_potential": {"cubic_cell_side_angstrom": 11.176, "positions_angstrom": {"Al": [[2.005, 7.853, 11.158], [1.875, 10.009, 2.135]], "Ge": [[9.862, 5.176, 4.655], [9.96, 10.029, 4.872]], "O": [[1.452, 7.509, 6.655], [8.021, 5.248, 10.374], [4.353, 7.347, 2.476], [9.569, 2.124, 7.477], [8.966, 10.568, 9.637], [0.285, 9.352, 5.402], [5.985, 9.152, 1.407], [8.261, 0.931, 2.621], [7.856, 2.755, 9.506], [9.982, 6.879, 9.664], [1.784, 0.121, 3.248], [10.139, 4.161, 3.281], [2.802, 0.446, 9.423], [1.258, 3.788, 9.959], [3.557, 10.026, 1.745], [3.843, 1.769, 2.995], [8.337, 8.393, 8.224], [7.178, 4.711, 7.967], [6.315, 2.328, 3.74], [3.906, 7.742, 0.244], [1.152, 3.96, 1.572], [1.128, 3.01, 6.962], [9.523, 6.69, 3.9], [1.761, 10.139, 7.549], [5.17, 1.355, 8.85], [4.046, 10.705, 4.413], [8.489, 4.67, 5.622], [4.536, 6.366, 5.064], [5.665, 4.128, 10.083], [6.467, 10.184, 8.928], [0.423, 10.799, 9.905], [7.611, 8.53, 10.666], [1.634, 6.155, 11.139], [6.843, 7.146, 3.828], [4.594, 4.258, 3.488], [6.803, 6.646, 6.323], [10.481, 4.968, 0.194], [0.264, 5.305, 5.44], [8.62, 8.999, 4.467], [8.433, 1.765, 5.097], [9.936, 4.226, 8.948], [7.324, 0.925, 7.361], [2.692, 1.53, 5.378], [1.24, 8.692, 1.313], [6.241, 6.629, 0.798], [10.783, 1.938, 2.236], [6.658, 11.056, 4.554], [5.824, 4.248, 5.818], [8.325, 7.983, 1.936], [10.373, 10.779, 3.366], [5.59, 3.033, 1.388], [9.481, 10.924, 6.289], [3.776, 2.48, 10.831], [4.079, 5.019, 0.733], [10.162, 1.74, 10.028], [3.13, 3.003, 8.419], [1.157, 3.083, 4.126], [9.965, 11.136, 0.806], [3.1, 4.158, 5.633], [1.414, 5.319, 7.909], [5.519, 8.799, 5.381], [5.115, 10.936, 6.772], [10.844, 8.863, 8.025], [10.187, 6.571, 7.152], [2.193, 8.938, 9.821]], "Si": [[8.697, 1.135, 6.561], [0.922, 4.728, 0.125], [3.688, 1.79, 9.353], [6.01, 0.268, 8.009], [9.786, 7.681, 8.267], [8.341, 7.7, 3.537], [3.06, 0.748, 4.0], [9.609, 5.365, 10.097], [4.652, 6.459, 1.101], [4.481, 4.746, 5.033], [4.768, 3.642, 0.15], [0.576, 6.148, 6.795], [9.397, 2.686, 8.98], [10.18, 0.158, 10.389], [7.084, 8.044, 0.91], [0.259, 3.309, 2.791], [1.962, 2.974, 5.543], [5.883, 7.271, 5.137], [7.139, 4.21, 9.483], [7.115, 5.053, 6.409], [5.055, 2.823, 2.897], [1.683, 3.772, 8.355], [0.831, 8.995, 6.891], [7.832, 9.446, 9.366], [4.435, 8.754, 1.568], [7.408, 1.201, 3.974], [5.356, 10.389, 5.277], [1.809, 10.348, 9.188], [9.824, 0.648, 2.26]]}}, "structure_relaxed_by_dft": {"cubic_cell_side_angstrom": 11.153, "positions_angstrom": {"Al": [[1.998, 7.834, 11.129], [1.85, 9.987, 2.136]], "Ge": [[9.838, 5.153, 4.644], [9.938, 9.999, 4.865]], "O": [[1.465, 7.486, 6.631], [8.003, 5.249, 10.36], [4.338, 7.353, 2.484], [9.554, 2.133, 7.462], [8.948, 10.55, 9.594], [0.298, 9.329, 5.374], [5.973, 9.151, 1.402], [8.235, 0.931, 2.596], [7.845, 2.752, 9.504], [9.97, 6.878, 9.643], [1.763, 0.114, 3.254], [10.107, 4.132, 3.271], [2.805, 0.45, 9.399], [1.25, 3.769, 9.943], [3.531, 10.023, 1.735], [3.827, 1.765, 2.991], [8.319, 8.376, 8.188], [7.169, 4.693, 7.954], [6.301, 2.333, 3.748], [3.895, 7.733, 0.247], [1.158, 3.94, 1.575], [1.112, 2.992, 6.965], [9.515, 6.674, 3.891], [1.781, 10.121, 7.517], [5.172, 1.37, 8.841], [4.034, 10.674, 4.396], [8.464, 4.642, 5.608], [4.513, 6.363, 5.06], [5.643, 4.125, 10.066], [6.447, 10.169, 8.903], [0.429, 10.77, 9.862], [7.594, 8.509, 10.633], [1.641, 6.136, 11.108], [6.825, 7.118, 3.815], [4.572, 4.253, 3.486], [6.791, 6.63, 6.312], [10.459, 4.961, 0.208], [0.27, 5.279, 5.424], [8.59, 8.968, 4.484], [8.439, 1.75, 5.072], [9.921, 4.229, 8.934], [7.313, 0.934, 7.339], [2.692, 1.522, 5.382], [1.224, 8.676, 1.299], [6.229, 6.62, 0.812], [10.763, 1.916, 2.223], [6.648, 11.033, 4.54], [5.792, 4.238, 5.818], [8.317, 7.983, 1.933], [10.333, 10.728, 3.344], [5.58, 3.026, 1.391], [9.475, 10.896, 6.289], [3.757, 2.479, 10.818], [4.063, 5.013, 0.752], [10.154, 1.737, 10.006], [3.135, 3.009, 8.399], [1.146, 3.057, 4.126], [9.948, 11.094, 0.789], [3.074, 4.154, 5.635], [1.417, 5.308, 7.896], [5.518, 8.786, 5.373], [5.095, 10.934, 6.753], [10.836, 8.844, 7.995], [10.168, 6.555, 7.126], [2.205, 8.916, 9.791]], "Si": [[8.691, 1.135, 6.547], [0.925, 4.712, 0.133], [3.687, 1.794, 9.336], [5.997, 0.281, 7.988], [9.77, 7.668, 8.24], [8.324, 7.68, 3.532], [3.045, 0.742, 3.997], [9.592, 5.367, 10.086], [4.638, 6.454, 1.113], [4.453, 4.744, 5.031], [4.752, 3.64, 0.159], [0.582, 6.129, 6.774], [9.384, 2.688, 8.967], [10.165, 0.152, 10.352], [7.073, 8.037, 0.908], [0.257, 3.287, 2.785], [1.947, 2.96, 5.544], [5.869, 7.258, 5.128], [7.121, 4.205, 9.474], [7.095, 5.035, 6.398], [5.041, 2.819, 2.899], [1.681, 3.763, 8.344], [0.85, 8.976, 6.862], [7.812, 9.426, 9.334], [4.421, 8.756, 1.563], [7.395, 1.201, 3.957], [5.345, 10.373, 5.264], [1.821, 10.326, 9.157], [9.797, 0.633, 2.24]]}}, "run_times": ["melt and quench on the learned potential PET-MAD-S 1.6 (with VASP's single points, to correct its pressure), 6 runs (98 to 101 atoms): 3,174 to 8,170 s each on 4 vCPUs (AMD EPYC, Intel Xeon).", "r²SCAN+rVV10 relaxation in VASP, 6 runs (98 to 101 atoms): 516 to 786 s each on 16 vCPUs (AMD EPYC, Intel Xeon).", "r²SCAN response to a field in VASP, 4 runs (98 to 101 atoms): 1,620 to 2,289 s each on 16 vCPUs (AMD EPYC).", "r²SCAN response to a field in VASP (again, by damped steps, as the Born charges had missed their sum rule), 4 runs (98 to 101 atoms): 1,505 to 3,123 s each on 16 vCPUs (AMD EPYC, Intel Xeon).", "r²SCAN+rVV10 force constants in VASP, 4 runs (98 to 101 atoms): 1,003 to 2,159 s each on 16 vCPUs (AMD EPYC, Intel Xeon).", "r²SCAN+rVV10 elastic constants in VASP, 6 runs (98 to 101 atoms): 1,408 to 2,222 s each on 16 vCPUs (AMD EPYC, Intel Xeon).", "HSE06 levels in VASP, 4 runs (98 to 101 atoms): 197 to 298 s each on 16 vCPUs (AMD EPYC, Intel Xeon).", "r²SCAN optical spectrum in VASP, 4 runs (98 to 101 atoms): 548 to 742 s each on 16 vCPUs (AMD EPYC, Intel Xeon)."]}